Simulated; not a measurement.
{"formula": "MgHgBr4", "space_group": "R-3m", "property": "effective masses", "method": {"name": "r²SCAN+rVV10 without spin–orbit coupling or phonons, as the bare bands' conductivity masses, averaged over each edge's carriers at 300 K", "program": "The DFT code and BoltzTraP2 26.3.1", "known_error": "In our tests against HSE06 with spin–orbit coupling, r²SCAN's mean masses were 8% off for the electrons of 12 semiconductors and 13% off for the holes of nine, which were mostly too light."}, "notes": ["A carrier's mass is the harmonic mean over directions.", "The distance to the next band is the least at one k-point, among the states within 0.1 eV of the edge.", "Spin–orbit coupling on its heavy atoms can change the masses markedly.", "Spin–orbit coupling splits a degenerate valence top, and can make the holes' density-of-states mass lighter.", "Values are capped at 50 mₑ. A heavier mass is only rough, and the interpolation's noise can make it far too light.", "Coordinates of k are in the reciprocal axes of the conventional cell.", "The remaining notes are on the crystal's structure and ground state.", "The gap of a halide in r²SCAN+rVV10 is typically 25 to 35% too narrow, by our tests.", "With spin–orbit coupling a gap in r²SCAN+rVV10 is usually too narrow, so it needn't be nearer the real one than the gap without."], "values": {"electron_mass_mₑ": 0.8, "electron_masses_by_direction_mₑ": {"in the ab plane": 0.62, "along c": 2.0}, "electron_density_of_states_mass_mₑ": 1.0, "effective_density_of_conduction_states_at_300_K_per_cm3": 2.6e+19, "conduction_bottom_at": "Γ", "distance_to_the_next_conduction_band_eV": 2.35, "hole_mass_mₑ": 2.3, "hole_masses_by_direction_mₑ": {"in the ab plane": 1.6, "along c": "over 50"}, "hole_density_of_states_mass_mₑ": 4.7, "effective_density_of_valence_states_at_300_K_per_cm3": 2.6e+20, "valence_top_at": "zone-boundary point k = (0, 0, 1.5)", "distance_to_the_next_valence_band_eV": 0.0}, "structure": {"cell": {"a": 3.924, "c": 37.882}, "sites": [["Mg", "3a", 0, 0, 0], ["Hg", "3b", 0, 0, 0.5], ["Br", "6c", 0, 0, 0.123], ["Br", "6c", 0, 0, 0.2947]], "relaxed_in": "r²SCAN+rVV10", "starting_structure": "a calculated one, made by putting other elements into a structure from the Materials Project or the Crystallography Open Database and relaxing it with the learned potential PET-OMat"}, "ground_state": {"method": "r²SCAN+rVV10", "program": "dft", "energy_above_hull_meV_per_atom": 18, "magnetic_order": "none"}, "notes_on_the_results": {"notes": ["The valence band comes within 0.02 eV of its top at Γ too.", "Holes, whose edge lies at the zone-boundary point k = (0, 0, 1.5): 1.55 mₑ in the ab plane and 290 along c, with a harmonic mean of 2.32. Their band comes within 0.02 eV of that edge at Γ, where the gap counts as direct. Their density-of-states mass, with all bands and valleys, is 4.72 mₑ. Two bands meet at the edge, to within 5 meV."]}, "run_times": {"this_property": ["r²SCAN+rVV10 single point with band energies, 2 runs (6 atoms, 64 k-points): 13 s (bands at 48 k-points) and 13 s (bands at 117 k-points) on 4 vCPUs (Intel Xeon).", "r²SCAN+rVV10 single point with band energies, 3 runs (6 atoms, 64 k-points): from 6 s (bands at 169 k-points) to 8 s (bands at 320 k-points) on 16 vCPUs (Intel Xeon), summing to 22 s.", "BoltzTraP2, band interpolation and Boltzmann transport (6 atoms, 3 bands, 298 irreducible k-points): 6 s on 4 vCPUs (Intel Xeon).", "Together these used 8.0 vCPU-minutes."]}}